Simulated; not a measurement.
{"formula": "Tl2Pb3PaSe6", "space_group": "C2/m", "property": "magnetic ground state among collinear orders", "method": {"name": "r²SCAN+rVV10", "program": "dft", "known_error": "On compounds of Ce, Yb and the actinides in our tests, it told rightly whether a magnet has a net moment or is an antiferromagnet in 29 of 41, and gave moments to 30 of 43 that have no magnetic order. Its competing phases and elements may have used any of our builds. Put on one zero, their energies agreed within 0.13 meV per atom in nine of ten, but about one magnetic run in fifty ended in another state."}, "notes": ["The moments are spins alone, and a site's is that within a sphere whose radius is about 0.4 of its atom's shortest bond.", "The values with spin–orbit coupling rest on a further run, with no atom moved and the spins started along c. All the others leave it out.", "Few compounds of Pa have been made, so a missing competing phase is likelier than usual.", "A partly filled 5f shell has several states in r²SCAN, and a calculation can end in one that is up to 0.1 eV per atom above the lowest, with another gap and another ranking of the magnetic orders.", "The moments on protactinium are the spins alone, without the orbital moment, which opposes the spin and is usually as large or larger. The real moments on protactinium, and their order, may be quite different, or they may vanish.", "r²SCAN puts the filled 5f levels of protactinium too high and the empty ones too low, so the real gap may be much wider than r²SCAN's.", "With spin–orbit coupling a gap in r²SCAN+rVV10 is usually too narrow, so it needn't be nearer the real one than the gap without."], "caution": "Some of these results are doubtful; see the notes after them.", "structure": {"cell": {"a": 7.724, "b": 13.324, "c": 7.418, "beta": 110.06}, "sites": [["Tl", "4g", 0, 0.1693, 0], ["Pb", "2c", 0, 0, 0.5], ["Pb", "4h", 0, 0.3381, 0.5], ["Pa", "2b", 0, 0.5, 0], ["Se", "4i", 0.2809, 0, 0.2534], ["Se", "8j", 0.2319, 0.3503, 0.2442]], "relaxed_in": "r²SCAN+rVV10", "starting_structure": "a calculated one from the Alexandria database"}, "values": {"magnetic_order": "ferromagnetic", "kind_of_order_is_decided_in_this_method": false, "net_moment_μB_per_formula_unit": 1.0, "magnetisation_T": 0.033, "site_moments_μB": {"Pa": 0.98}, "with_spin_orbit": {"sizes_of_spin_moments_μB": {"Pa": 0.86}, "net_spin_moment_μB_per_formula_unit": 0.89}, "without_it_on_the_same_k_points": {"sizes_of_spin_moments_μB": {"Pa": 0.98}, "net_spin_moment_μB_per_formula_unit": 1.0}, "list_of_orders": [{"order": "spins opposed in none of the Pa–Pa pairs at 7.42 Å and half at 7.70 Å", "energy_meV_per_magnetic_atom": -0.4}, {"order": "spins opposed in all of the Pa–Pa pairs at 7.42 Å and none at 7.70 Å", "energy_meV_per_magnetic_atom": 0.0}, {"order": "parallel spins", "energy_meV_per_magnetic_atom": 0}, {"order": "spins opposed in none of the Pa–Pa pairs at 7.42 Å and all at 7.70 Å", "energy_meV_per_magnetic_atom": 0.0}]}, "ground_state": {"method": "r²SCAN+rVV10", "program": "dft", "energy_above_hull_meV_per_atom": 16}, "notes_on_the_results": {"notes": ["By their coarse meshes of k-points, the list's energies can be several meV off.", "The magnetic order is undecided, since the lowest states are too close to rank with confidence. One of them has opposed spins and no net moment, and the values are for another. The spins lie 7.4 Å or more apart and hardly couple, so they would be paramagnetic at all but the lowest temperatures.", "No state is clearly lower than this one, of those found from seven collinear starts. The list's distances and energies, per Pa, are from rougher runs with fewer k-points, on the structure relaxed from parallel spins. With the full k-points, and relaxed only where that promised a gain, the best other state lies 0.2 meV per Pa lower. That is so slight that parallel spins are shown by convention. The gap depends on the order: in r²SCAN+rVV10 and on the same k-points, another state, with opposed spins and no net moment, has a gap that is 0.05 eV wider. The list leaves out further states, from +0.2 up."]}}